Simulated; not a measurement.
{"formula": "V5Ge2B", "space_group": "I4/mcm", "property": "magnetic ground state among collinear orders", "method": {"name": "r²SCAN", "program": "dft", "known_error": "On metals of V to Ni other than oxides and halides in our tests, it told rightly whether a magnet has a net moment or is an antiferromagnet in 82 of 96, made strong magnets' net moments 14% too large on average, and gave moments to 13 of 22 that have no magnetic order. Its competing phases and elements may have used any of our builds. Put on one zero, their energies agreed within 0.13 meV per atom in nine of ten, but about one magnetic run in fifty ended in another state."}, "notes": ["The moments are spins alone, and a site's is that within a sphere whose radius is about 0.4 of its atom's shortest bond.", "A label such as V1 counts that element's sites, in the structure's order.", "Plain r²SCAN's moments in the antiferromagnetic metals that we tested were about right where the measured ones are large, but 1 to 2 μB too high where those are about 2 μB or less. Plain r²SCAN also gives moments, small or large, to many metals that have no magnetic order."], "caution": "Some of these results are doubtful; see the notes after them.", "structure": {"cell": {"a": 9.384, "c": 4.506}, "sites": [["V", "4b", 0, 0.5, 0.25], ["V", "16k", 0.0687, 0.202, 0], ["Ge", "8h", 0.1672, 0.6672, 0], ["B", "4a", 0, 0, 0.25]], "relaxed_in": "r²SCAN", "starting_structure": "a calculated one, made by putting other elements into a structure from the Materials Project or the Crystallography Open Database and relaxing it with the learned potential PET-OMat"}, "values": {"magnetic_order": "antiferromagnetic", "kind_of_order_is_decided_in_this_method": true, "net_moment_μB_per_formula_unit": 0.0, "site_moments_μB": {"V1": [0.38, -0.38]}, "list_of_orders": [{"order": "the ground state's order (spins opposed in all of the V1–V1 pairs at 2.25 Å and all at 6.64 Å)", "energy_meV_per_magnetic_atom": -9.8}, {"order": "spins opposed in all of the V1–V1 pairs at 2.25 Å and none at 6.64 Å", "energy_meV_per_magnetic_atom": -9.5}, {"order": "no moments", "energy_meV_per_magnetic_atom": 0}]}, "ground_state": {"method": "r²SCAN", "program": "dft", "energy_above_hull_meV_per_atom": 49}, "notes_on_the_results": {"notes": ["By their coarse meshes of k-points, the list's energies can be several meV off.", "Spins are opposed in all of the V1–V1 pairs at 2.25 Å. The spins form alternating (101) layers, 2.0 Å apart. DFT often gives a metal weak moments that the real one lacks, so this one's may not be real.", "This is the lowest state found from 11 collinear starts. The list's distances and energies, per magnetic atom, are from rougher runs with fewer k-points, on the structure relaxed from parallel spins. With the full k-points, and relaxed only where that promised a gain, this state lies 5.9 meV per magnetic atom below the state without moments. Relaxing this order promised next to no gain, so its structure is the one to which the parallel start relaxed. The atoms that count as magnetic here are 1/5 of the V."]}}